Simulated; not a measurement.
{"material": "amorphous Ge₀.₇Ta₀.₃O₂.₁₅ on Ge", "family": "amorphous insulators on silicon, germanium and other cubic channels", "design": {"channel": "Ge", "host": "Ge", "guest": "Ta", "share": 0.3, "nitrogen": 0}, "what": "one cell of amorphous Ge₀.₇Ta₀.₃O₂.₁₅", "formula": "Ta10Ge24O73", "method": "Quenched from the melt with the learned potential PET-MAD, which also gave the vibrations, and relaxed with its cell in r²SCAN (our DFT code). The gap with vibrations is from one snapshot, so its difference from the gap at rest is noisy. A gap is at Γ. It passes over one filled level for every 20 anions, and up to as many empty ones that are spread over fewer than ten atoms. The optical permittivity is from r²SCAN in VASP.", "check_against_measurements": {"summary": "This method failed its check, against internal photoemission from one group on 12 channels and photoemission from seven groups on silicon. Between channels, a change in the insulator's conduction edge over the channel's valence edge was 0.68 eV off (root mean square), where 0.5 was allowed and predicting no change gives 0.70. A change of insulator was 0.69 eV off for electrons, against 0.64, and 0.87 for holes, against 0.92. Without silica, both were about twice as far off as predicting no change. Against internal photoemission, the conduction edges of insulators other than silica lay 0.5 eV too low on silicon, on average, and 0.5 eV too high on germanium. Barriers for holes were 0.7 eV too high on average, and Al₂O₃'s and HfO₂'s on silicon 0.9 to 2.3 eV too high. Nine of the alloy channels weren't compared, SiGe among them. The channel's gap, which the barrier for electrons subtracts, is unchecked, as are the density, the permittivity and the bonds.", "properties": {}}, "caveats": ["By our own rule, a cell is partly crystallised if its cations' strongest Bragg peak is over half a perfect crystal's. Glassy ones have 0.15 to 0.4 of it, and some lie between.", "The hybrid's gaps of these glasses can miss those of real films by about 2 eV either way. Silica's is 9.9 eV against a measured 8.9 (Afanas'ev and Stesmans, 2000)."], "quench_ps": 14.4, "partly_crystallised": false, "density_g_cm3": 4.065, "optical_permittivity_zz": 2.697, "gap_ev": {"r2scan": 4.077, "hse06": 5.228, "dielectric_dependent_pbe0": 7.234, "dielectric_dependent_pbe0_with_vibrations": 6.982}, "cations": {"Ge": {"anions_around": 4.0, "median_bond_angstrom": 1.751}, "Ta": {"anions_around": 5.3, "median_bond_angstrom": 1.927}}, "largest_force_left_ev_angstrom": 0.054, "structure_from_learned_potential": {"lattice_angstrom": [[12.404, 0.0, 0.0], [0.0, 12.404, 0.0], [0.0, 0.0, 12.404]], "sites_fractional": [["Ta", 0.2819, 0.2699, 0.0542], ["Ge", 0.5836, 0.6384, 0.9686], ["Ta", 0.5075, 0.7486, 0.5924], ["O", 0.4356, 0.9309, 0.8257], ["Ge", 0.1498, 0.0925, 0.8758], ["O", 0.2342, 0.5517, 0.4036], ["Ge", 0.4208, 0.0367, 0.1184], ["O", 0.247, 0.5145, 0.6192], ["O", 0.5361, 0.7956, 0.2534], ["O", 0.9856, 0.237, 0.2433], ["O", 0.5193, 0.8203, 0.461], ["Ta", 0.7052, 0.0525, 0.1445], ["O", 0.5486, 0.3548, 0.7402], ["O", 0.3185, 0.9439, 0.6098], ["O", 0.8137, 0.5135, 0.5425], ["O", 0.6299, 0.9874, 0.8565], ["O", 0.1736, 0.8247, 0.7027], ["O", 0.0482, 0.4781, 0.4875], ["Ge", 0.5418, 0.9737, 0.7448], ["Ta", 0.0892, 0.5684, 0.3613], ["Ge", 0.0973, 0.3177, 0.2699], ["Ge", 0.8511, 0.2454, 0.5613], ["O", 0.7121, 0.5869, 0.9995], ["O", 0.2173, 0.2051, 0.9365], ["O", 0.7828, 0.6355, 0.799], ["O", 0.6002, 0.7604, 0.9015], ["O", 0.094, 0.027, 0.9875], ["Ge", 0.3962, 0.0535, 0.5623], ["Ge", 0.0439, 0.1267, 0.6499], ["O", 0.3297, 0.7583, 0.187], ["O", 0.5534, 0.0771, 0.1003], ["O", 0.9236, 0.3426, 0.636], ["O", 0.7595, 0.1782, 0.2324], ["O", 0.4906, 0.0828, 0.6676], ["O", 0.1092, 0.1112, 0.3968], ["O", 0.6238, 0.6469, 0.6242], ["Ge", 0.8702, 0.192, 0.3154], ["O", 0.8311, 0.8429, 0.3821], ["Ge", 0.9445, 0.4667, 0.5752], ["Ta", 0.3027, 0.8735, 0.7723], ["O", 0.3948, 0.7657, 0.6931], ["O", 0.9062, 0.1271, 0.6132], ["O", 0.4958, 0.6486, 0.0766], ["O", 0.1268, 0.6689, 0.2497], ["Ta", 0.7831, 0.5055, 0.8914], ["Ge", 0.1824, 0.9683, 0.0805], ["O", 0.2048, 0.6241, 0.0429], ["O", 0.698, 0.9213, 0.0543], ["O", 0.6397, 0.9945, 0.285], ["O", 0.1893, 0.3046, 0.3771], ["Ge", 0.2546, 0.4771, 0.7521], ["O", 0.238, 0.0112, 0.8082], ["O", 0.9677, 0.6555, 0.4026], ["O", 0.0181, 0.8404, 0.5222], ["O", 0.3686, 0.3771, 0.996], ["O", 0.583, 0.8692, 0.6611], ["O", 0.9555, 0.5616, 0.6854], ["O", 0.0843, 0.6621, 0.8499], ["O", 0.7136, 0.2694, 0.5886], ["O", 0.8308, 0.7325, 0.5789], ["Ge", 0.1373, 0.992, 0.3282], ["O", 0.2998, 0.5789, 0.8395], ["O", 0.2195, 0.9213, 0.4155], ["Ge", 0.1896, 0.1989, 0.4728], ["Ge", 0.4614, 0.7705, 0.1404], ["Ge", 0.9134, 0.7673, 0.4678], ["O", 0.7393, 0.1459, 0.0221], ["O", 0.8651, 0.2816, 0.426], ["O", 0.1831, 0.0381, 0.2031], ["O", 0.8863, 0.0694, 0.3847], ["O", 0.0558, 0.4535, 0.2696], ["O", 0.7196, 0.2171, 0.8028], ["Ge", 0.2133, 0.6657, 0.9089], ["Ta", 0.1624, 0.8729, 0.5573], ["Ge", 0.689, 0.2418, 0.9388], ["O", 0.7422, 0.4496, 0.7458], ["O", 0.1121, 0.2344, 0.5854], ["O", 0.1767, 0.3155, 0.1506], ["O", 0.123, 0.4406, 0.7922], ["O", 0.3135, 0.9952, 0.0338], ["O", 0.7491, 0.371, 0.954], ["O", 0.4741, 0.0266, 0.4498], ["O", 0.0502, 0.1427, 0.7907], ["O", 0.1077, 0.0123, 0.6046], ["O", 0.2716, 0.7918, 0.8997], ["Ge", 0.201, 0.7218, 0.1454], ["Ge", 0.6, 0.8922, 0.9601], ["Ge", 0.8906, 0.9495, 0.3101], ["Ta", 0.5206, 0.9266, 0.3415], ["O", 0.138, 0.836, 0.0925], ["O", 0.5353, 0.5256, 0.8919], ["O", 0.2118, 0.7283, 0.5196], ["O", 0.8375, 0.9792, 0.1858], ["O", 0.4236, 0.6308, 0.5263], ["O", 0.3463, 0.3757, 0.7813], ["Ge", 0.6818, 0.3204, 0.7145], ["Ge", 0.0268, 0.5424, 0.8068], ["O", 0.9329, 0.5009, 0.9049], ["O", 0.3173, 0.1647, 0.5211], ["Ge", 0.2867, 0.6103, 0.5222], ["O", 0.3684, 0.1766, 0.127], ["Ta", 0.4721, 0.3889, 0.8702], ["Ta", 0.768, 0.6158, 0.6485], ["O", 0.5499, 0.2778, 0.9429], ["O", 0.4817, 0.8794, 0.0472], ["O", 0.026, 0.9111, 0.2982], ["O", 0.4101, 0.9757, 0.2454]]}, "structure_after_r2scan": {"lattice_angstrom": [[12.398, -0.057, -0.069], [-0.057, 12.549, 0.28], [-0.069, 0.28, 12.399]], "sites_fractional": [["Ta", 0.2741, 0.2704, 0.0489], ["Ge", 0.5922, 0.6369, 0.9771], ["Ta", 0.5057, 0.7462, 0.6004], ["O", 0.4365, 0.9321, 0.8203], ["Ge", 0.1502, 0.0921, 0.8699], ["O", 0.2297, 0.5568, 0.4156], ["Ge", 0.4151, 0.0439, 0.1197], ["O", 0.2252, 0.5356, 0.6344], ["O", 0.5333, 0.7954, 0.2582], ["O", 0.9773, 0.2488, 0.2439], ["O", 0.5087, 0.8171, 0.4658], ["Ta", 0.7019, 0.0505, 0.1465], ["O", 0.5515, 0.3692, 0.7428], ["O", 0.317, 0.9483, 0.6108], ["O", 0.8113, 0.514, 0.5452], ["O", 0.6332, 0.9812, 0.8529], ["O", 0.1741, 0.8254, 0.7013], ["O", 0.0404, 0.471, 0.4846], ["Ge", 0.5456, 0.97, 0.7404], ["Ta", 0.0878, 0.5668, 0.3621], ["Ge", 0.0946, 0.3232, 0.2646], ["Ge", 0.8436, 0.2455, 0.5623], ["O", 0.721, 0.5839, 0.0047], ["O", 0.2168, 0.2023, 0.9313], ["O", 0.7903, 0.6345, 0.8003], ["O", 0.6116, 0.7588, 0.9073], ["O", 0.0942, 0.0245, 0.9824], ["Ge", 0.3974, 0.0541, 0.5566], ["Ge", 0.04, 0.1237, 0.6413], ["O", 0.334, 0.7485, 0.1839], ["O", 0.5488, 0.0753, 0.0981], ["O", 0.9212, 0.3369, 0.6354], ["O", 0.7556, 0.1734, 0.2325], ["O", 0.4973, 0.0794, 0.658], ["O", 0.1149, 0.1179, 0.3797], ["O", 0.6251, 0.6467, 0.6304], ["Ge", 0.8662, 0.1918, 0.3158], ["O", 0.8353, 0.8425, 0.3809], ["Ge", 0.9409, 0.4636, 0.577], ["Ta", 0.302, 0.8755, 0.7723], ["O", 0.3936, 0.7675, 0.6977], ["O", 0.9001, 0.1258, 0.6111], ["O", 0.5109, 0.6444, 0.0891], ["O", 0.1279, 0.6705, 0.2512], ["Ta", 0.788, 0.5063, 0.8969], ["Ge", 0.185, 0.966, 0.0759], ["O", 0.2005, 0.6236, 0.0457], ["O", 0.6949, 0.9226, 0.0596], ["O", 0.6357, 0.9905, 0.2863], ["O", 0.1898, 0.3104, 0.3711], ["Ge", 0.2534, 0.4799, 0.7607], ["O", 0.2373, 0.0095, 0.8083], ["O", 0.9702, 0.655, 0.404], ["O", 0.0217, 0.8373, 0.5182], ["O", 0.3636, 0.3765, 0.9905], ["O", 0.5841, 0.8662, 0.6613], ["O", 0.9588, 0.5519, 0.6869], ["O", 0.0888, 0.6551, 0.8441], ["O", 0.7092, 0.2777, 0.5927], ["O", 0.8359, 0.7272, 0.5784], ["Ge", 0.1407, 0.9971, 0.322], ["O", 0.303, 0.5736, 0.8511], ["O", 0.2237, 0.9314, 0.4146], ["Ge", 0.1902, 0.1993, 0.4642], ["Ge", 0.4665, 0.7651, 0.1413], ["Ge", 0.9171, 0.7637, 0.4667], ["O", 0.7355, 0.1457, 0.0229], ["O", 0.8502, 0.2762, 0.4241], ["O", 0.1871, 0.037, 0.194], ["O", 0.8927, 0.0681, 0.3829], ["O", 0.0595, 0.4587, 0.265], ["O", 0.7168, 0.2242, 0.8071], ["Ge", 0.2149, 0.6621, 0.9101], ["Ta", 0.1638, 0.8768, 0.555], ["Ge", 0.6863, 0.2462, 0.9418], ["O", 0.7475, 0.4537, 0.7491], ["O", 0.1078, 0.23, 0.5719], ["O", 0.1695, 0.3147, 0.1436], ["O", 0.1263, 0.4345, 0.8076], ["O", 0.3171, 0.9942, 0.0304], ["O", 0.7489, 0.3713, 0.9589], ["O", 0.4706, 0.0243, 0.4441], ["O", 0.0521, 0.1414, 0.7809], ["O", 0.1021, 0.012, 0.5972], ["O", 0.2728, 0.7879, 0.8991], ["Ge", 0.2031, 0.7193, 0.1443], ["Ge", 0.6026, 0.8885, 0.9615], ["Ge", 0.8943, 0.9518, 0.31], ["Ta", 0.5152, 0.9228, 0.3419], ["O", 0.1417, 0.835, 0.0913], ["O", 0.5404, 0.5288, 0.9], ["O", 0.2213, 0.74, 0.5175], ["O", 0.8359, 0.9805, 0.1862], ["O", 0.4209, 0.6256, 0.5432], ["O", 0.3508, 0.3828, 0.775], ["Ge", 0.6822, 0.3293, 0.7168], ["Ge", 0.0298, 0.5351, 0.8103], ["O", 0.9374, 0.4967, 0.9117], ["O", 0.3182, 0.1654, 0.5154], ["Ge", 0.2829, 0.6173, 0.5308], ["O", 0.3624, 0.1781, 0.1251], ["Ta", 0.4733, 0.3966, 0.8714], ["Ta", 0.7691, 0.612, 0.6515], ["O", 0.5478, 0.283, 0.945], ["O", 0.4824, 0.868, 0.0405], ["O", 0.0291, 0.9169, 0.2941], ["O", 0.4055, 0.9723, 0.2436]]}, "run_times": ["r²SCAN and HSE06 on the channel's crystal in our DFT code (8 atoms): 44 s on 16 vCPUs (Intel Xeon).", "melt, quench and vibrations of the glass with PET-MAD, 6 runs (107 atoms): 1,189 to 2,142 s each on 4 vCPUs (AMD EPYC, Intel Xeon).", "r²SCAN relaxation of the glass in our DFT code, 6 runs (107 atoms): 182 to 937 s each on 16 vCPUs (AMD EPYC, Intel Xeon).", "levels of the glass in our DFT code, once with HSE06 and twice with dielectric-dependent PBE0, 6 runs (107 atoms): 372 to 772 s each on 16 vCPUs (AMD EPYC, Intel Xeon).", "melt and quench of the insulator on the channel with PET-MAD, 10 runs (230 atoms): 1,084 to 1,915 s each on 16 vCPUs (AMD EPYC).", "r²SCAN relaxation of the stack in our DFT code, 10 runs (230 atoms): 247 to 568 s each on 16 vCPUs (Intel Xeon)."]}